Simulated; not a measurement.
{"formula": "Ti4NiPd", "space_group": "P4/mmm", "property": "surface energy and work function", "of": {"face": "(1 0 0)", "terminations": ["Ti2Ni, with Ti2Pd at 1.52 Å beneath it as cut", "Ti2Pd, with Ti2Ni at 1.52 Å beneath it as cut"]}, "method": {"name": "r²SCAN on a slab", "program": "dft", "known_error": "In our r²SCAN tests, work functions were 0.2 eV too low on average and up to 0.7 (37 faces of 16 crystals), and five elements' mean surface energies within 21% of measurement; compounds' are untested."}, "notes": ["The slab has no spin, so any moment that Ni would take up at the face is left out.", "The surface stress is rough: in our test on one face of a metal, it went from 0.8 to 1.9 N/m with the mesh and the thickness.", "The slab's two sides differ, so its energy and stress are their means, and any pair of numbers is in the order of the terminations.", "The slab is bare and stoichiometric. A learned potential (PET-OMat) chose its cut and starting positions, from which r²SCAN relaxed it, with its middle held. A reconstruction may have been missed, and no other thickness was tried."], "values": {"mean_surface_energy_J_per_m2": 2.34, "work_function_eV": [3.53, 3.76], "mean_tensile_surface_stress_averaged_over_directions_N_per_m": 2.4, "outer_atoms_move_out_from_slab_middle_A": [{"Ti": -0.06, "Ni": -0.21}, {"Ti": -0.11, "Pd": -0.02}]}, "structure": {"cell": {"a": 3.038, "c": 9.875}, "sites": [["Ti", "2g", 0, 0, 0.3293], ["Ti", "2h", 0.5, 0.5, 0.151], ["Ni", "1a", 0, 0, 0], ["Pd", "1d", 0.5, 0.5, 0.5]], "relaxed_in": "r²SCAN", "starting_structure": "a calculated one from the Open Quantum Materials Database", "slab": {"atoms": 30, "thickness_A": 15.2, "surface_cell": {"a": 3.04, "b": 9.88, "gamma": 90.0}}}, "ground_state": {"method": "r²SCAN", "program": "dft", "energy_above_hull_meV_per_atom": 2, "magnetic_order": "none"}, "notes_on_the_results": {"notes": ["The cut breaks 26.7 Ti–Ti (2.78 to 3.04 Å), 13.3 Ti–Ni (2.61 Å), 13.3 Ti–Pd (2.73 Å), 3.3 Ni–Ni (3.04 Å) and 3.3 Pd–Pd (3.04 Å) bonds per nm², for the two new faces together.", "Another cut of this face gives 2.34 J/m²."]}, "run_times": {"this_property": ["The learned potential PET-OMat, first guess at the structure, which DFT may not use (6 atoms): 7 s on 4 vCPUs (AMD EPYC).", "The learned potential PET-OMat, screening and relaxations of candidate slabs, 3 runs (at most 112 atoms): from 47 s (1 face) to 3.3 min (14 faces) on 16 vCPUs, summing to 4.9 min.", "r²SCAN relaxation in a fixed cell, 5 runs (cell with vacuum): from 31 s (12 atoms, 144 k-points, 4 steps) to 2.3 min (60 atoms, 24 k-points, 6 steps) on 16 vCPUs, summing to 6.3 min.", "r²SCAN single point, 4 runs: from 15 s (6 atoms, 2,268 k-points) to 38 s (12 atoms, 324 k-points, cell with vacuum) on 4 vCPUs (AMD EPYC), summing to 1.8 min.", "r²SCAN single point, 6 runs: from 17 s (12 atoms, 1,188 k-points) to 96 s (60 atoms, 54 k-points, cell with vacuum) on 16 vCPUs, summing to 4.8 min.", "Together these used 4.4 vCPU-hours.", "These runs were for 5 cuts of its faces together."]}}